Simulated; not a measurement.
{"formula": "Fe4OF6", "space_group": "P-1", "property": "magnetic ground state among collinear orders", "method": {"name": "r²SCAN+U (U = 2.5 eV on Fe)", "program": "dft", "known_error": "On oxides and halides with a U in our tests, it told rightly whether a magnet has a net moment or is an antiferromagnet in 158 of 184, missed measured ordered moments by 0.3 μB on average, and gave an order to 10 of 11 that really have none. Its competing phases and elements may have used any of our builds. Put on one zero, their energies agreed within 0.13 meV per atom in nine of ten, but about one magnetic run in fifty ended in another state."}, "notes": ["The moments are spins alone, and a site's is that within a sphere whose radius is about 0.4 of its atom's shortest bond.", "A label such as Fe3 counts that element's sites, in the structure's order.", "In our tests on five chlorides and bromides, the gap in r²SCAN with a U was up to 1.5 eV too narrow. We have tested no fluoride, whose gap may be several eV too narrow."], "caution": "Some of these results are doubtful; see the notes after them.", "structure": {"cell": {"a": 5.096, "b": 7.056, "c": 7.065, "alpha": 91.41, "beta": 90.26, "gamma": 90.51}, "sites": [["Fe", "2i", 0.0309, 0.2468, 0.0285], ["Fe", "2i", 0.0576, 0.2464, 0.5099], ["Fe", "2i", 0.4414, 0.9888, 0.2551], ["Fe", "2i", 0.4683, 0.4755, 0.2567], ["O", "2i", 0.2543, 0.2462, 0.2526], ["F", "2i", 0.1262, 0.7838, 0.2272], ["F", "2i", 0.2443, 0.5589, 0.5224], ["F", "2i", 0.2482, 0.5289, 0.9599], ["F", "2i", 0.2499, 0.9523, 0.536], ["F", "2i", 0.2553, 0.9796, 0.9396], ["F", "2i", 0.3788, 0.2658, 0.6959]], "relaxed_in": "r²SCAN+U (U = 2.5 eV on Fe)", "starting_structure": "a calculated one from the Materials Project"}, "values": {"magnetic_order": "antiferromagnetic", "kind_of_order_is_decided_in_this_method": true, "net_moment_μB_per_formula_unit": 0.0, "site_moments_μB": {"Fe3": [3.48, -3.48], "Fe4": [3.36, -3.36], "Fe2": [3.49, -3.49], "Fe1": [3.36, -3.36]}, "list_of_orders": [{"order": "the ground state's order (spins opposed in all of the Fe1–Fe4 pairs at 3.18 Å, all of the Fe4–Fe4 pairs at 3.47 Å, none of the Fe2–Fe3 pairs at 3.48 Å, none at 3.50 Å, all of the Fe1–Fe3 pairs at 3.52 Å, none at 3.88 Å, none of the Fe2–Fe4 pairs at 3.89 Å and all of the Fe2–Fe3 pairs at 4.02 Å)", "energy_meV_per_magnetic_atom": -27}, {"order": "spins opposed in all of the Fe1–Fe4 pairs at 3.18 Å, all of the Fe4–Fe4 pairs at 3.47 Å, all of the Fe2–Fe3 pairs at 3.48 Å, none at 3.50 Å, none of the Fe1–Fe3 pairs at 3.52 Å, all at 3.88 Å, all of the Fe2–Fe4 pairs at 3.89 Å and none of the Fe2–Fe3 pairs at 4.02 Å", "energy_meV_per_magnetic_atom": -27}, {"order": "spins opposed in all of the Fe1–Fe4 pairs at 3.18 Å, none of the Fe4–Fe4 pairs at 3.47 Å, none of the Fe2–Fe3 pairs at 3.48 Å, all at 3.50 Å, all of the Fe1–Fe3 pairs at 3.52 Å, all at 3.88 Å, all of the Fe2–Fe4 pairs at 3.89 Å and none of the Fe2–Fe3 pairs at 4.02 Å", "energy_meV_per_magnetic_atom": -27}, {"order": "parallel spins", "energy_meV_per_magnetic_atom": 0}]}, "ground_state": {"method": "r²SCAN+U", "program": "dft", "energy_above_hull_meV_per_atom": 37}, "notes_on_the_results": {"notes": ["By their coarse meshes of k-points, the list's energies can be several meV off.", "The crystal's relaxation began in space group P1 with 22 atoms in the primitive cell, and ended within 0.03 Å of the higher symmetry of space group P-1.", "The lowest calculated mixture of competing phases rests on the fitted energy of Fe, with which that metal's compounds are usually off by 0.1 eV for each of its atoms, and seldom by over 0.3. Alloys and other metal-rich compounds of Fe are left out in r²SCAN+U, and one of them might lower the mixture.", "Spins are opposed in all of the Fe1–Fe4 pairs at 3.15 Å and in all of the Fe2–Fe3 pairs at 3.21 Å. The spins form alternating (011) layers, 2.4 to 2.6 Å apart.", "This is the lowest state found from 54 collinear starts. The list's distances and energies, per Fe, are from rougher runs with fewer k-points, on the structure relaxed from parallel spins. With the two compared states relaxed and with the full k-points, this state lies 28 meV per Fe below parallel spins. The list leaves out further states, from −26 up.", "The electrons with a U may settle in several states, and this is the lowest that a search found in this cell."]}}